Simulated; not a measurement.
{"formula": "Ca2MgRhO6", "space_group": "P2_1/c", "property": "refractive index and optical absorption", "method": {"name": "r²SCAN by independent particles, moved to HSE06's gap, without excitons, local fields, phonons or spin–orbit coupling", "program": "dft", "known_error": "We have no test on magnets, and in our tests on 54 other crystals with direct gaps over 1.2 eV, it missed the refractive index measured below the gap by 3% on average."}, "notes": ["The onsets share the error of HSE06's gap. In our one test on a magnet of a 4d or 5d metal HSE06's gap was about 2 eV wider than the measured one, and in 44 magnetic insulators of 3d metals it missed by 0.7 eV on average.", "The remaining notes are on the crystal's structure and ground state.", "r²SCAN can choose the wrong magnetic order, or give one to a crystal that really has none."], "caution": "Some of these results are doubtful; see the notes after them.", "values": {"refractive_index_at_long_wavelengths": 2.9, "electronic_permittivity": 8.4, "refractive_index_at_589_nm": 4.22, "refractive_index_at_589_nm_by_polarisation": {"at 19° from b": 4.11, "at 18° from a": 4.15, "nearly perpendicular to the ab plane": 4.43}, "birefringence_at_long_wavelengths": 0.11, "birefringence_at_589_nm": 0.322, "abbe_number": null, "onset_of_direct_absorption_at_1_per_μm_eV": 1.57, "onset_above_band_gap_eV": 0.22, "onset_of_direct_absorption_at_10_per_μm_eV": 1.87, "direct_absorption_at_589_nm_per_μm": 60, "efficiency_of_an_ideal_solar_cell_0.5_μm_thick_by_direct_absorption_percent": 27.2}, "structure": {"cell": {"a": 5.367, "b": 5.535, "c": 9.337, "beta": 124.97}, "sites": [["Ca", "4e", 0.2618, 0.0562, 0.7487], ["Mg", "2a", 0, 0, 0], ["Rh", "2d", 0.5, 0, 0.5], ["O", "4e", 0.1692, 0.0252, 0.258], ["O", "4e", 0.2551, 0.6958, 0.0445], ["O", "4e", 0.3562, 0.2135, 0.0484]], "relaxed_in": "r²SCAN", "starting_structure": "a calculated one from the Alexandria database"}, "ground_state": {"method": "r²SCAN", "program": "dft", "energy_above_hull_meV_per_atom": 23, "magnetic_order": "antiferromagnetic"}, "notes_on_the_results": {"notes": ["Every transition is moved up by 1.01 eV, which makes the least direct gap 1.36 eV, as in HSE06. That is also its band gap.", "The transition across r²SCAN's least direct gap is forbidden or nearly so: its Kane energy 2|p|²/m is under 0.01 eV. No transition at that point up to 3.0 eV higher has a mean Kane energy of 1 eV.", "Some polarisation reaches 1 per μm at 1.48 eV, and at 1.76 eV all of them do, a spread of 0.28 eV. The first polarisation lies at 31° from b and the last at 37° from a, 81° apart.", "Up to 8 eV, the mean ε₂, smoothed, has peaks of 19 at 2.1 eV and 5.4 at 5.9 eV.", "Light of 589 nm lies above the direct gap, so the index there is the real part of a complex one, which we haven't tested and which can change fast with the wavelength. The mean index doesn't rise from 656 nm to 486, where it is 4.68 and 2.80, so it has no Abbe number.", "Sunlight (AM1.5G) offers 34.5 mA/cm² above the band gap of 1.35 eV, of which a film 500 nm thick on a mirror, with no reflection at its front, absorbs 28.1. With only the radiative loss of a perfect absorber with that gap, a film's efficiency would be 27.2%. That is as uncertain as the absorption near the edge.", "The shift exceeds the gap that it corrects, so the strength of the absorption near the edge is uncertain. Where that absorption is strong, the index is uncertain too, even at long wavelengths. In a magnet one shift for all transitions is crude, and those within an ion's own shell, which colour many such crystals, are missing. Its magnetic order, with its orbitals, has less symmetry than the given structure, and so adds to any difference between polarisations. Domains, or warmth, would average that part out.", "HSE06 can hold up moments and open a false gap in a compound of a 4d or 5d metal that is really a metal, as many ruthenates and molybdates are.", "The remaining notes are on the crystal's structure and ground state.", "Without a U, the gap in r²SCAN of a compound with moments on an open d shell can be several times too narrow.", "The ground state leaves out spin–orbit coupling, which is strong on Rh, and can change or remove the moments, and with them the order and any gap."]}, "run_times": {"this_property": ["HSE06 single point with band energies (40 atoms, 16 k-points, bands at 1 k-point, spin-polarised): 2.1 min on 16 vCPUs (AMD EPYC).", "r²SCAN single point with independent-particle optics, 2 runs (40 atoms, 96 k-points, spin-polarised): 2.5 min (1 k-point for the optics, 105 empty bands) and 78 min (165 empty bands) on 16 vCPUs (AMD EPYC).", "Together these used 22 vCPU-hours."]}}